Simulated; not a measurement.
{"formula": "Pt2AsTe", "space_group": "R3m", "property": "orbital make-up of the electronic states", "method": {"name": "r²SCAN+rVV10, with Löwdin's projections of the states", "program": "our DFT code", "known_error": "In our tests on 61 crystals, our DFT code and VASP agreed within 0.05 eV on a centre and 1 point on a share nine times in ten, but another choice of orbitals often changes a share by 10 to 60% of itself, and typically moves a centre by 0.1 eV, or by 0.3 for an early metal's d and 0.7 for a metal's p."}, "notes": ["Our DFT code projects the states on free atoms' orbitals, made orthogonal by Löwdin's method, and our own script averages over energy, so counts and shares are approximate.", "A shell's centre is the mean energy of the middle 80% of its filled states, over all its element's atoms, and its marks are the means around their 10% and 90% points. Its count includes its share of the bonds, so a formally empty shell has one too.", "Energies are from the Fermi level, and states are counted down to −12 eV, or −17 for As 4s, As 4p, Te 5s and Te 5p. A shell may have gaps between its marks, so its centre is a mean and needn't be a level. Weight in a distant band can pull a mark far out, and the centre too.", "Densities of states are of both spins, and are converged to about 5%, except beside narrow peaks and in dips. Those at the Fermi level are averaged over about 0.1 eV, so beside a steep edge they take in its tail.", "The rest of the states lies in shells that aren't named, such as most elements' outer s, or in no orbital, as between the atoms. Most metals' empty p shells aren't projected on, so their neighbours' counts and shares take in part of that weight.", "These states are calculated without spin–orbit coupling, which would split Pt 5d and Te 5p."], "values": {"filled_shells": {"Pt 5d": {"electrons_per_atom": 8.9, "centre_eV": -3.58, "lower_mark_eV": -5.8, "upper_mark_eV": -1.7}, "As 4s": {"electrons_per_atom": 1.8, "centre_eV": -11.05, "lower_mark_eV": -12.5, "upper_mark_eV": -3.6}, "As 4p": {"electrons_per_atom": 3.3, "centre_eV": -3.71, "lower_mark_eV": -6.3, "upper_mark_eV": -0.7}, "Te 5s": {"electrons_per_atom": 1.9, "centre_eV": -11.78, "lower_mark_eV": -13.0, "upper_mark_eV": -5.6}, "Te 5p": {"electrons_per_atom": 4.0, "centre_eV": -3.76, "lower_mark_eV": -6.4, "upper_mark_eV": -0.7}}, "states_at_the_fermi_level_per_eV_per_atom": 0.38, "mean_states_per_eV_per_atom_in_ranges_from_the_fermi_level": {"−1.5 to 0 eV": 0.53, "−0.3 to 0 eV": 0.38, "0 to 0.3 eV": 0.39, "0 to 1.5 eV": 0.4}, "shares_at_the_fermi_level_percent": {"Te 5p": 31, "Pt 5d": 29, "As 4p": 29, "As 4s": 2, "Te 5s": 1, "the rest": 9}, "states_at_the_fermi_level_per_eV_per_atom_of_its_element": {"Pt 5d": 0.22, "As 4s": 0.029, "As 4p": 0.43, "Te 5s": 0.017, "Te 5p": 0.47}}, "structure": {"cell": {"a": 3.852, "c": 19.552}, "sites": [["Pt", "3a", 0, 0, 0], ["Pt", "3a", 0, 0, 0.2526], ["As", "3a", 0, 0, 0.5382], ["Te", "3a", 0, 0, 0.7355]], "relaxed_in": "r²SCAN+rVV10", "starting_structure": "a calculated one from the Alexandria database"}, "ground_state": {"method": "r²SCAN+rVV10", "program": "our DFT code", "energy_above_hull_meV_per_atom": 112, "magnetic_order": "none"}, "notes_on_the_results": {"notes": ["Within 1.5 eV of the Fermi level the density of states, per eV and atom and averaged over about 0.1 eV, is highest (0.70) at −1.00 eV. Within 1.5 eV of the Fermi level it is lowest (0.33) at +1.35 eV."]}, "run_times": {"this_property": ["Our DFT code, r²SCAN+rVV10 single point with density of states (4 atoms, 11×11×11 k-mesh, 20×20×20 k-mesh for the density of states): 36 s on 16 vCPUs (Intel Xeon)."]}}